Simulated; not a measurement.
{"series": "Ions by the loss of X from Si(SiH3)X2, in the gas", "what_changes": "the ligand X", "about": "These values are gathered from the members' own records, and the series may have further members that aren't given here. A pair of members is compared in the methods that have both. The methods disagree on it if two put it in opposite orders, each by more than any stated margin, and it's otherwise too close to tell if one is within that margin. Signs are counted likewise. A percentage is null where the mean size is within the margin. Agreement between methods doesn't show that they're right.", "quantities": [{"quantity": "the threshold at 0 K of dissociative attachment, with the electron on what is lost, in eV", "methods_and_checks": ["A threshold is the least energy that an electron has to bring for the parts at rest, with no barrier or resonance calculated, and a negative one means that the step gives out energy. Single points in PySCF, in a triple-zeta basis with diffuse functions (quadruple zeta for CCSD(T)), on ωB97X-D3(BJ) structures, with a shared spin–orbit shift and, unless the value is vertical, zero-point energy. A member may never have been made. Each ion has the lowest form that any start reached. Other isomers weren't searched for, and may lie lower. Thresholds of attachment aren't checked against measurements."], "members": [{"member": "e⁻ + Si2H5 → SiH3SiH + H⁻ (X = H)", "ωB97M-V": 2.15, "PBE0-D3(BJ)": 2.52, "r²SCAN-D4": 2.6, "B2GP-PLYP-D3(BJ)": 2.53, "CCSD(T)": 2.29}, {"member": "e⁻ + SiMe2(SiH3) → SiMe(SiH3) + CH3⁻ (X = Me)", "ωB97M-V": 2.69, "PBE0-D3(BJ)": 3.07, "r²SCAN-D4": 3.09, "B2GP-PLYP-D3(BJ)": 2.9, "CCSD(T)": 2.75}, {"member": "e⁻ + Si(SiH3)F2 → Si(SiH3)F + F⁻ (X = F)", "ωB97M-V": 1.93, "PBE0-D3(BJ)": 2.19, "r²SCAN-D4": 2.38, "B2GP-PLYP-D3(BJ)": 2.08, "CCSD(T)": 2.04}, {"member": "e⁻ + Si(SiH3)Cl2 → Si(SiH3)Cl + Cl⁻ (X = Cl)", "ωB97M-V": -0.11, "PBE0-D3(BJ)": 0.21, "r²SCAN-D4": 0.3, "B2GP-PLYP-D3(BJ)": 0.08, "CCSD(T)": -0.03}], "agreement": {"margin": 0.05, "all methods": {"on_each_member's_sign": {"agree": 3, "disagree": 1}, "on_each_pair's_order": {"agree": 6, "disagree": 0}}, "PBE0-D3(BJ) against ωB97M-V": {"on_each_member's_sign": {"agree": 3, "disagree": 1}, "on_each_pair's_order": {"agree": 6, "disagree": 0}, "mean_difference": 0.333, "mean_absolute_difference_as_percent_of_the_mean_size": 19.3, "mean_absolute_difference_in_changes_between_members_as_percent_of_their_mean_size": 4.8}, "r²SCAN-D4 against ωB97M-V": {"on_each_member's_sign": {"agree": 3, "disagree": 1}, "on_each_pair's_order": {"agree": 6, "disagree": 0}, "mean_difference": 0.427, "mean_absolute_difference_as_percent_of_the_mean_size": 24.9, "mean_absolute_difference_in_changes_between_members_as_percent_of_their_mean_size": 2.2}, "B2GP-PLYP-D3(BJ) against ωB97M-V": {"on_each_member's_sign": {"agree": 3, "disagree": 1}, "on_each_pair's_order": {"agree": 6, "disagree": 0}, "mean_difference": 0.232, "mean_absolute_difference_as_percent_of_the_mean_size": 13.5, "mean_absolute_difference_in_changes_between_members_as_percent_of_their_mean_size": 8.2}, "CCSD(T) against ωB97M-V": {"on_each_member's_sign": {"agree": 3, "disagree": 0, "too_close_to_tell": 1}, "on_each_pair's_order": {"agree": 6, "disagree": 0}, "mean_difference": 0.0975, "mean_absolute_difference_as_percent_of_the_mean_size": 5.7, "mean_absolute_difference_in_changes_between_members_as_percent_of_their_mean_size": 3.1}}}, {"quantity": "the threshold at 0 K of dissociative ionisation, in eV", "methods_and_checks": ["A threshold is the least energy that an electron has to bring for the parts at rest, with no barrier or resonance calculated, and a negative one means that the step gives out energy. Single points in PySCF, in a triple-zeta basis with diffuse functions (quadruple zeta for CCSD(T)), on ωB97X-D3(BJ) structures, with a shared spin–orbit shift and, unless the value is vertical, zero-point energy. A member may never have been made. Each ion has the lowest form that any start reached. Other isomers weren't searched for, and may lie lower. The check that follows covers only the members that are marked as within it. On 16 measured thresholds of dissociative ionisation (of halomethanes, three hydrides and three carbonyls), ωB97M-V is off by a mean of 0.25 eV (2.1%), which passes the limit of 3% that was set beforehand, as do its trends."], "members": [{"member": "e⁻ + Si2H5 → SiH3SiH⁺ + H + 2 e⁻ (X = H)", "ωB97M-V": 11.16, "PBE0-D3(BJ)": 11.25, "r²SCAN-D4": 11.38, "B2GP-PLYP-D3(BJ)": 11.16, "CCSD(T)": 11.32}, {"member": "e⁻ + SiMe2(SiH3) → SiMe(SiH3)⁺ + CH3 + 2 e⁻ (X = Me)", "ωB97M-V": 10.41, "PBE0-D3(BJ)": 10.52, "r²SCAN-D4": 10.43, "B2GP-PLYP-D3(BJ)": 10.4, "CCSD(T)": 10.55}, {"member": "e⁻ + Si(SiH3)F2 → Si(SiH3)F⁺ + F + 2 e⁻ (X = F)", "ωB97M-V": 13.46, "PBE0-D3(BJ)": 13.53, "r²SCAN-D4": 13.72, "B2GP-PLYP-D3(BJ)": 13.54, "CCSD(T)": 13.66}, {"member": "e⁻ + Si(SiH3)Cl2 → Si(SiH3)Cl⁺ + Cl + 2 e⁻ (X = Cl)", "ωB97M-V": 11.61, "PBE0-D3(BJ)": 11.76, "r²SCAN-D4": 11.83, "B2GP-PLYP-D3(BJ)": 11.62, "CCSD(T)": 11.69}], "agreement": {"margin": 0.05, "all methods": {"on_each_member's_sign": {"agree": 4, "disagree": 0}, "on_each_pair's_order": {"agree": 6, "disagree": 0}}, "PBE0-D3(BJ) against ωB97M-V": {"on_each_member's_sign": {"agree": 4, "disagree": 0}, "on_each_pair's_order": {"agree": 6, "disagree": 0}, "mean_difference": 0.105, "mean_absolute_difference_as_percent_of_the_mean_size": 0.9, "mean_absolute_difference_in_changes_between_members_as_percent_of_their_mean_size": 2.7}, "r²SCAN-D4 against ωB97M-V": {"on_each_member's_sign": {"agree": 4, "disagree": 0}, "on_each_pair's_order": {"agree": 6, "disagree": 0}, "mean_difference": 0.18, "mean_absolute_difference_as_percent_of_the_mean_size": 1.5, "mean_absolute_difference_in_changes_between_members_as_percent_of_their_mean_size": 7.5}, "B2GP-PLYP-D3(BJ) against ωB97M-V": {"on_each_member's_sign": {"agree": 4, "disagree": 0}, "on_each_pair's_order": {"agree": 6, "disagree": 0}, "mean_difference": 0.02, "mean_absolute_difference_as_percent_of_the_mean_size": 0.2, "mean_absolute_difference_in_changes_between_members_as_percent_of_their_mean_size": 2.9}, "CCSD(T) against ωB97M-V": {"on_each_member's_sign": {"agree": 4, "disagree": 0}, "on_each_pair's_order": {"agree": 6, "disagree": 0}, "mean_difference": 0.145, "mean_absolute_difference_as_percent_of_the_mean_size": 1.2, "mean_absolute_difference_in_changes_between_members_as_percent_of_their_mean_size": 4.0}}}, {"quantity": "the threshold at 0 K of dissociative attachment, with the electron on what remains, in eV", "methods_and_checks": ["A threshold is the least energy that an electron has to bring for the parts at rest, with no barrier or resonance calculated, and a negative one means that the step gives out energy. Single points in PySCF, in a triple-zeta basis with diffuse functions (quadruple zeta for CCSD(T)), on ωB97X-D3(BJ) structures, with a shared spin–orbit shift and, unless the value is vertical, zero-point energy. A member may never have been made. Each ion has the lowest form that any start reached. Other isomers weren't searched for, and may lie lower. Thresholds of attachment aren't checked against measurements."], "members": [{"member": "e⁻ + Si2H5 → SiH3SiH⁻ + H (X = H)", "ωB97M-V": 1.38, "PBE0-D3(BJ)": 1.34, "r²SCAN-D4": 1.38, "B2GP-PLYP-D3(BJ)": 1.47, "CCSD(T)": 1.4}, {"member": "e⁻ + SiMe2(SiH3) → SiMe(SiH3)⁻ + CH3 (X = Me)", "ωB97M-V": 1.55, "PBE0-D3(BJ)": 1.58, "r²SCAN-D4": 1.42, "B2GP-PLYP-D3(BJ)": 1.6, "CCSD(T)": 1.51}, {"member": "e⁻ + Si(SiH3)F2 → Si(SiH3)F⁻ + F (X = F)", "ωB97M-V": 4.06, "PBE0-D3(BJ)": 3.97, "r²SCAN-D4": 4.12, "B2GP-PLYP-D3(BJ)": 4.18, "CCSD(T)": 4.1}, {"member": "e⁻ + Si(SiH3)Cl2 → Si(SiH3)Cl⁻ + Cl (X = Cl)", "ωB97M-V": 1.91, "PBE0-D3(BJ)": 1.95, "r²SCAN-D4": 2.0, "B2GP-PLYP-D3(BJ)": 1.97, "CCSD(T)": 1.85}], "agreement": {"margin": 0.05, "all methods": {"on_each_member's_sign": {"agree": 4, "disagree": 0}, "on_each_pair's_order": {"agree": 5, "disagree": 0, "too_close_to_tell": 1}}, "PBE0-D3(BJ) against ωB97M-V": {"on_each_member's_sign": {"agree": 4, "disagree": 0}, "on_each_pair's_order": {"agree": 6, "disagree": 0}, "mean_difference": -0.015, "mean_absolute_difference_as_percent_of_the_mean_size": 2.2, "mean_absolute_difference_in_changes_between_members_as_percent_of_their_mean_size": 5.5}, "r²SCAN-D4 against ωB97M-V": {"on_each_member's_sign": {"agree": 4, "disagree": 0}, "on_each_pair's_order": {"agree": 5, "disagree": 0, "too_close_to_tell": 1}, "mean_difference": 0.005, "mean_absolute_difference_as_percent_of_the_mean_size": 3.1, "mean_absolute_difference_in_changes_between_members_as_percent_of_their_mean_size": 8.6}, "B2GP-PLYP-D3(BJ) against ωB97M-V": {"on_each_member's_sign": {"agree": 4, "disagree": 0}, "on_each_pair's_order": {"agree": 6, "disagree": 0}, "mean_difference": 0.08, "mean_absolute_difference_as_percent_of_the_mean_size": 3.6, "mean_absolute_difference_in_changes_between_members_as_percent_of_their_mean_size": 2.9}, "CCSD(T) against ωB97M-V": {"on_each_member's_sign": {"agree": 4, "disagree": 0}, "on_each_pair's_order": {"agree": 6, "disagree": 0}, "mean_difference": -0.01, "mean_absolute_difference_as_percent_of_the_mean_size": 1.8, "mean_absolute_difference_in_changes_between_members_as_percent_of_their_mean_size": 4.3}}}]}